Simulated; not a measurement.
{"material": "amorphous Zr₇₂Zn₂₈ oxide", "family": "optical oxide films and glasses", "design": {"base": "Zr", "second": "Zn", "second_percent": 28, "third": null, "third_percent": 0, "fourth": null, "fourth_percent": 0}, "nominal_atomic_percent": {"O": 63.24, "Zn": 10.29, "Zr": 26.47}, "method": "One cell of this glass, which learned potentials quenched from the melt and DFT then relaxed. One cell's values scatter about the glass's. Springs kept the hot anions from pairing. So fast a quench leaves more disorder than a real glass has, and the composition may really crystallise or unmix. VASP then calculated the cells in r²SCAN+rVV10 at one k-point, without spin. A cell counts as relaxed if no force is over 0.15 eV/Å. A learned potential proposes how the ions follow a strain or a field, and directions in which it slides are pinned. That can leave one cell's modulus a fifth too high. The moduli are Voigt's averages, an upper bound. Neighbours are counted within 1.32 times the cation's usual distance to its three nearest anions, and their means are over the cations. The mean bond length averages each kind of bond's median. The formation energy is from the elements' crystals and molecules, whose runs had their own cutoff and k-meshes, with no correction. The electrons' responses are plain r²SCAN's. The spectrum is of independent electrons on a finer mesh, with the empty bands raised by HSE06's shift. Tauc's line is fitted where α is 30,000 to 200,000 per cm, and no gap is given where it ends well below the cells' lowest transitions. The index is at 633 nm, from ε∞ in a finite field, with that spectrum's dispersion.", "check_against_measurements": {"summary": "Against measurements on dense films and bulk glasses of oxides and oxynitrides, this method's mean error, and its root-mean-square error in a change, were: density 1% low and 5% (45 cases); Young's modulus 18% low and 21% (29 cases); index 1% high and 3% (34 cases); dielectric constant κ 3% low and 37% (76 cases); Tauc gap 13% low and 23% (31 cases, and 1 with no value). Over amorphous materials of all sorts, they were 1% high and 2% for 50 bond lengths, and 1% high and 13% for 53 coordination numbers. No formation energy or thermal conductivity was compared.", "properties": {"density": {"bar": "met", "least_change_taken_as_resolved": "12%"}, "Young's modulus": {"bar": "missed, with an error in a change of 21% (23% among films), against a bar of 11% and 64% for predicting no change", "least_change_taken_as_resolved": "26%"}, "refractive index": {"bar": "missed, with an error in a change of 4.1% among films, against a bar of 3.5% and 19% for predicting no change", "least_change_taken_as_resolved": "7%"}, "dielectric constant κ": {"bar": "missed, with an error in a change of 37% (45% among films), against a bar of 15% and 90% for predicting no change", "least_change_taken_as_resolved": "57%"}, "Tauc gap": {"bar": "missed, with an error in a change of 23%, against a bar of 9% and 39% for predicting no change", "least_change_taken_as_resolved": "26%"}, "mean bond length": {"bar": "missed, with an error in a change of 2.7% among films, against a bar of 2% and 22% for predicting no change", "least_change_taken_as_resolved": "4%"}, "mean coordination number": {"bar": "missed, with an error in a change of 13% (15% among films), against a bar of 10% and 69% for predicting no change", "least_change_taken_as_resolved": "17%"}}}, "known_limit": "In the comparison with measurements, five of nine films with much La or Zr had a calculated κ of 1.6 to 1.8 times the measured one, though two of LaLuO₃ had a third too little. So a rise in κ that comes from adding either may not be real.", "atoms_in_the_cell": {"O": 62, "Zn": 10, "Zr": 26}, "density_g_per_cm3": 5.414, "youngs_modulus_gpa": 102.223, "mean_coordination": 5.722, "mean_bond_length_angstrom": 2.087, "formation_energy_ev_per_atom": -3.199, "static_dielectric_constant": 20.77, "refractive_index": 2.132, "tauc_gap_ev": 5.137, "bulk_modulus_gpa": 91.559, "shear_modulus_gpa": 38.9, "electronic_dielectric_constant": 4.394, "hse06_gap_between_levels_at_gamma_ev": 5.015, "failures": [], "structure_from_the_learned_potential": {"cubic_cell_side_angstrom": 10.784, "positions_angstrom": {"O": [[2.036, 3.903, 3.133], [3.312, 2.871, 0.41], [10.479, 5.721, 7.418], [10.734, 0.942, 2.28], [0.854, 7.26, 5.267], [7.735, 10.192, 1.266], [2.837, 7.589, 7.129], [8.532, 3.559, 7.069], [3.574, 8.308, 10.105], [6.609, 7.669, 0.023], [2.697, 1.159, 7.938], [4.76, 10.539, 6.641], [7.169, 5.293, 5.384], [2.134, 9.117, 2.346], [4.424, 9.531, 4.373], [1.374, 3.449, 8.169], [0.521, 2.796, 10.471], [10.454, 3.671, 1.985], [10.594, 1.134, 8.01], [9.988, 8.989, 1.935], [7.875, 4.701, 1.413], [0.534, 6.514, 2.818], [8.705, 3.754, 4.044], [3.37, 5.173, 9.405], [8.791, 10.647, 6.778], [0.147, 4.597, 4.898], [3.955, 2.325, 5.25], [2.71, 4.751, 5.878], [1.186, 6.863, 9.156], [6.777, 3.884, 9.171], [9.487, 1.423, 4.647], [3.728, 6.912, 4.42], [2.317, 0.448, 0.305], [5.311, 4.267, 3.316], [4.219, 1.207, 2.933], [0.993, 9.625, 6.878], [10.436, 9.901, 4.368], [1.014, 5.415, 0.4], [5.814, 2.366, 0.791], [6.295, 2.106, 6.273], [0.099, 10.446, 10.17], [8.312, 1.845, 1.955], [4.81, 9.706, 1.303], [7.56, 6.332, 8.255], [7.422, 9.627, 9.027], [5.446, 8.299, 8.101], [8.985, 7.207, 5.574], [6.974, 0.819, 4.006], [5.55, 5.294, 0.162], [9.625, 8.48, 8.128], [8.774, 6.668, 2.949], [5.099, 5.445, 6.793], [8.991, 6.915, 0.308], [1.131, 1.937, 5.4], [9.332, 4.6, 9.932], [8.082, 8.935, 3.644], [6.082, 7.366, 2.686], [4.574, 3.038, 8.085], [8.606, 1.402, 9.916], [5.161, 0.384, 9.867], [3.425, 6.612, 1.743], [6.409, 8.185, 5.829]], "Zn": [[7.136, 1.016, 0.324], [1.669, 3.655, 1.159], [4.685, 5.228, 4.95], [3.683, 3.006, 3.414], [4.682, 1.014, 8.083], [3.379, 5.783, 7.555], [7.969, 1.394, 5.893], [5.17, 5.735, 1.976], [9.825, 2.135, 0.742], [8.643, 3.023, 8.936]], "Zr": [[10.209, 7.97, 3.913], [5.129, 0.704, 4.813], [1.31, 1.33, 9.366], [10.678, 2.889, 3.841], [7.205, 7.085, 4.398], [4.406, 8.559, 6.318], [5.413, 9.09, 9.976], [6.366, 3.939, 7.134], [7.469, 5.738, 10.191], [1.876, 5.797, 4.249], [8.776, 0.049, 3.123], [2.539, 2.779, 6.635], [0.673, 7.707, 7.343], [9.298, 10.451, 8.822], [2.723, 6.643, 10.58], [9.95, 5.587, 1.538], [4.801, 3.664, 10.068], [10.772, 0.287, 6.042], [4.194, 0.921, 0.96], [0.793, 10.182, 1.336], [3.972, 8.457, 2.694], [0.404, 4.878, 9.181], [7.279, 3.366, 2.701], [7.898, 8.226, 1.543], [9.232, 5.074, 5.913], [7.594, 8.17, 7.574]]}}, "structure_relaxed_by_dft": {"cubic_cell_side_angstrom": 10.721, "positions_angstrom": {"O": [[2.013, 3.873, 3.135], [3.28, 2.861, 0.466], [10.447, 5.666, 7.381], [10.674, 0.927, 2.238], [0.867, 7.241, 5.23], [7.707, 10.162, 1.232], [2.786, 7.518, 7.135], [8.469, 3.504, 6.994], [3.561, 8.249, 10.101], [6.599, 7.642, 10.673], [2.773, 1.165, 7.887], [4.683, 10.43, 6.589], [7.07, 5.236, 5.323], [2.131, 8.981, 2.237], [4.364, 9.481, 4.321], [1.36, 3.405, 8.056], [0.54, 2.784, 10.359], [10.388, 3.62, 1.95], [10.508, 1.158, 7.923], [9.923, 8.923, 1.904], [7.755, 4.684, 1.388], [0.489, 6.462, 2.814], [8.701, 3.781, 4.006], [3.162, 5.095, 9.413], [8.763, 10.494, 6.682], [0.196, 4.571, 4.905], [4.069, 2.394, 5.224], [2.745, 4.742, 5.815], [1.134, 6.87, 9.183], [6.723, 3.828, 9.167], [9.446, 1.443, 4.645], [3.781, 6.914, 4.466], [2.321, 0.45, 0.278], [5.28, 4.23, 3.292], [4.114, 1.141, 2.954], [0.966, 9.578, 6.913], [10.422, 9.859, 4.296], [0.963, 5.392, 0.442], [5.765, 2.391, 0.863], [6.251, 1.963, 6.531], [0.128, 10.34, 10.053], [8.26, 1.843, 1.931], [4.84, 9.661, 1.283], [7.515, 6.206, 8.142], [7.349, 9.61, 8.919], [5.406, 8.195, 8.042], [8.901, 7.153, 5.54], [6.93, 0.955, 4.01], [5.416, 5.35, 0.091], [9.526, 8.373, 8.126], [8.678, 6.648, 2.921], [5.083, 5.49, 6.819], [8.945, 6.867, 0.285], [1.218, 1.884, 5.316], [9.287, 4.561, 9.866], [8.005, 8.919, 3.622], [6.028, 7.335, 2.609], [4.484, 3.144, 8.032], [8.576, 1.377, 9.854], [5.189, 0.455, 9.812], [3.326, 6.49, 1.871], [6.371, 8.161, 5.764]], "Zn": [[7.058, 1.036, 0.263], [1.636, 3.633, 1.163], [4.674, 5.168, 4.971], [3.671, 2.981, 3.365], [4.84, 1.08, 7.961], [3.348, 5.727, 7.572], [7.943, 1.407, 5.926], [5.123, 5.671, 1.953], [9.769, 2.122, 0.699], [8.629, 2.986, 8.86]], "Zr": [[10.14, 7.928, 3.894], [5.097, 0.684, 4.807], [1.337, 1.306, 9.257], [10.666, 2.882, 3.818], [7.126, 7.041, 4.338], [4.347, 8.449, 6.261], [5.389, 9.064, 9.882], [6.326, 3.96, 7.146], [7.41, 5.702, 10.114], [1.901, 5.797, 4.189], [8.734, 0.077, 3.09], [2.579, 2.778, 6.584], [0.663, 7.646, 7.342], [9.246, 10.368, 8.732], [2.653, 6.621, 10.61], [9.846, 5.537, 1.538], [4.722, 3.659, 10.026], [0.027, 0.289, 5.98], [4.175, 0.917, 0.979], [0.793, 10.096, 1.281], [3.984, 8.399, 2.666], [0.448, 4.832, 9.144], [7.213, 3.33, 2.712], [7.857, 8.199, 1.505], [9.182, 5.037, 5.863], [7.539, 8.096, 7.5]]}}, "run_times": ["melt and quench on the learned potential PET-MAD-S 1.6 (with VASP's single points, to correct its pressure), 6 runs (98 to 100 atoms): 3,828 to 11,775 s each on 4 vCPUs (AMD EPYC, Intel Xeon).", "r²SCAN+rVV10 relaxation in VASP, 6 runs (98 to 100 atoms): 528 to 1,816 s each on 16 vCPUs (AMD EPYC, Intel Xeon).", "r²SCAN response to a field in VASP, 4 runs (98 atoms): 1,162 to 2,979 s each on 16 vCPUs (AMD EPYC, Intel Xeon).", "r²SCAN+rVV10 force constants in VASP, 4 runs (98 atoms): 1,215 to 1,855 s each on 16 vCPUs (AMD EPYC, Intel Xeon).", "r²SCAN+rVV10 elastic constants in VASP, 6 runs (98 to 100 atoms): 1,251 to 3,503 s each on 16 vCPUs (AMD EPYC, Intel Xeon).", "HSE06 levels in VASP, 4 runs (98 atoms): 189 to 397 s each on 16 vCPUs (AMD EPYC, Intel Xeon).", "r²SCAN optical spectrum in VASP, 4 runs (98 atoms): 671 to 1,177 s each on 16 vCPUs (AMD EPYC, Intel Xeon)."]}